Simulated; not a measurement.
{"formula": "Y5Ru2O12", "space_group": "C2/m", "property": "electric field gradients and quadrupole couplings", "method": {"name": "r²SCAN", "program": "dft", "known_error": "In our tests on 74 crystals, none a known magnet or with a U, 83 quadrupole couplings lay typically 10% from the measured ones, but small ones can be far off, and in four salts with nearly degenerate d orbitals Fe's Mössbauer splittings were mostly 1.6 to 3 times too large."}, "notes": ["The gradients are for atoms at rest. Vzz is the tensor's principal value of largest size. A coupling is the size of eQVzz/h, for the isotope's tabulated quadrupole moment Q (Stone, IAEA, INDC(NDS)-0833, 2021). A site's number counts its element's sites in the structure's order.", "The gradients are those of the magnetic state, whose order, uneven filling of the orbitals or slight distortion can give a site a gradient or an asymmetry that the structure's symmetry forbids. Where it makes a site's atoms differ, the largest is given. An NQR line leaves out the hyperfine field of that order, which would split it.", "The remaining notes are on the crystal's structure and ground state.", "r²SCAN can choose the wrong magnetic order, or give one to a crystal that really has none."], "caution": "Some of these results are doubtful; see the notes after them.", "structure": {"cell": {"a": 12.407, "b": 5.623, "c": 7.42, "beta": 107.73}, "sites": [["Y", "2a", 0, 0, 0], ["Y", "4i", 0.3032, 0, 0.1425], ["Y", "4i", 0.3129, 0, 0.671], ["Ru", "4h", 0, 0.2201, 0.5], ["O", "4i", 0.0002, 0, 0.2983], ["O", "4i", 0.4985, 0, 0.3255], ["O", "8j", 0.1532, 0.2515, 0.0738], ["O", "8j", 0.1641, 0.2493, 0.5831]], "relaxed_in": "r²SCAN", "starting_structure": "a calculated one from the Open Quantum Materials Database"}, "values": {"sites": {"Y1": {"Vzz_1e21_V_per_m2": -8.61, "asymmetry": 0.88}, "Y2": {"Vzz_1e21_V_per_m2": -2.02, "asymmetry": 0.78}, "Y3": {"Vzz_1e21_V_per_m2": -3.04, "asymmetry": 0.67}, "Ru": {"Vzz_1e21_V_per_m2": -18.2, "asymmetry": 0.68, "isotope": "101Ru", "quadrupole_coupling_size_MHz": 203, "highest_NQR_line_MHz": 56.5}, "O1": {"Vzz_1e21_V_per_m2": -12.4, "asymmetry": 0.53, "Vzz_axis": "at 90° to its shortest bond (to Ru)", "isotope": "17O", "quadrupole_coupling_size_MHz": 7.69, "highest_NQR_line_MHz": 2.2}, "O2": {"Vzz_1e21_V_per_m2": -7.76, "asymmetry": 0.61, "Vzz_axis": "at 90° to its shortest bond (to Ru)", "isotope": "17O", "quadrupole_coupling_size_MHz": 4.8, "highest_NQR_line_MHz": 1.36}, "O3": {"Vzz_1e21_V_per_m2": -1.61, "asymmetry": 0.32, "Vzz_axis": "at 40° to its shortest bond (to Y)", "isotope": "17O", "quadrupole_coupling_size_MHz": 0.996, "highest_NQR_line_MHz": 0.293}, "O4": {"Vzz_1e21_V_per_m2": 5.54, "asymmetry": 0.76, "Vzz_axis": "towards a neighbouring Ru", "isotope": "17O", "quadrupole_coupling_size_MHz": 3.43, "highest_NQR_line_MHz": 0.945}}}, "ground_state": {"method": "r²SCAN", "program": "dft", "energy_above_hull_meV_per_atom": 27, "magnetic_order": "antiferromagnetic", "kind_of_order_is_decided_in_this_method": false}, "notes_on_the_results": {"notes": ["By Löwdin's projections, O1's p orbital along the axis of Vzz holds 1.82 electrons, and the two across it 1.52 each on average; O2's p orbital along the axis of Vzz holds 1.76 electrons, and the two across it 1.59 each on average; O4's p orbital along the axis of Vzz holds 1.56 electrons, and the two across it 1.70 each on average. These counts move charge from anions to cations, so they compare only between sites with like neighbours, and to about 0.03 electron. They can explain a change of tens of percent in a gradient, but no smaller one.", "Where the asymmetry is near 1, Vzz's sign and axis say little.", "The remaining notes are on the crystal's structure and ground state.", "The crystal lies 27 meV per atom above another structure of this formula, one built by analogy with a form of Tb₅Ru₂O₁₂, in space group C2/m, which starts out like this one and relaxes to a lower minimum.", "Without a U, the gap in r²SCAN of a compound with moments on an open d shell can be several times too narrow.", "The ground state leaves out spin–orbit coupling, which is strong on Ru, and can change or remove the moments, and with them the order and any gap."]}, "run_times": {"this_property": ["r²SCAN single point with electric field gradients (38 atoms, 80 k-points, spin-polarised): 71 s on 16 vCPUs (AMD EPYC).", "r²SCAN single point (38 atoms, 80 k-points, spin-polarised): 94 s on 16 vCPUs (AMD EPYC).", "Together these used 44 vCPU-minutes."]}}